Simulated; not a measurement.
{"title": "Infrared bands before and after a step. Later ligand exchange, on hydroxylated monoclinic HfO₂(001), with 7.6 bridging OH per nm²: first MoO₂Cl₂ binds at O–H and loses Cl as HCl; and in this step the grafted group loses Cl as HCl to another O–H", "sort": "later ligand exchange", "process": "Steps of this sort occur in a precursor's half-cycle of atomic layer deposition. These molecules and this surface are one of many combinations that were calculated for comparison, and need not be a working process.", "equation": "O–H* + O–MoO₂Cl* → (O)₂MoO₂* + HCl", "notation": "A star marks what is bound to the surface. The atoms before a grafted atom count the surface's hydrogens that its ligands have taken, and it may be bonded to more.", "surface": "hydroxylated monoclinic HfO₂(001), with 7.6 bridging OH per nm², carrying the product of O–H* + MoO₂Cl₂ → O–MoO₂Cl* + HCl. Its Mo atom is bonded to two O and one OH of the face's own", "molecules": ["MoO₂Cl₂, dichlorodioxomolybdenum", "HCl, hydrogen chloride"], "series": [{"series": "on several surfaces: first MoO₂Cl₂ binds at X–H and loses Cl as HCl; and in this step the grafted group loses Cl as HCl to another X–H", "what_changes": "the surface", "here": "hydroxylated monoclinic HfO₂(001), with 7.6 bridging OH per nm²"}, {"series": "on hydroxylated monoclinic HfO₂(001), with 7.6 bridging OH per nm²: MoO₂Cl₂ loses one Cl after another, the first as it arrives from the gas", "what_changes": "the number of ligands already lost", "here": 1}], "method": {"structures": "The slab was cut from the bulk crystal, with 4 trilayers, of which the lowest is held. Water was split on it, at places that were sought with the learned potential PET-MAD and ranked in r²SCAN+rVV10. Its back has the same ending, which is held too. The cell has r²SCAN+rVV10's own lattice constants. A learned potential (or in a few steps a rule) proposed the step's product, and r²SCAN+rVV10 in our DFT code relaxed it and the surface before the step. Lower forms may exist. The periodic cell is 10.18 by 10.37 Å at 90°, with about 10 Å of vacuum along z. For this record each method relaxed all but the 36 held atoms again, in that same cell, by our quasi-Newton optimiser on VASP's forces, to 0.015 eV/Å unless a doubt says otherwise.", "dft": "Plane-wave PAW DFT in VASP 6.6.1, with a cutoff of 520 eV, the Γ point alone, Gaussian smearing of 0.01 eV, a dipole correction, and no spin unless a note says so. A value is r²SCAN+rVV10's unless it names another method.", "vibrations": "Each method's force constants are from central differences of its forces, at ±0.03 Å, or ±0.015 Å for an H on C, N, O, F or another H. Only the atoms whose positions are listed move: the added and the reacting groups, some other groups whose bond to H the step stretches, shortens or turns, and some of the atoms that hold them. The others are held in place, and atoms that a translation of the slab relates share their constants.", "bands": "A band gathers nearby modes with one assignment, and gives their summed intensity and their mean wavenumber, weighted by the intensities of r²SCAN+rVV10's modes. Another method's modes, and those with every moving H replaced by D, are matched by overlap, and left out where that is poor. Modes under 300 cm⁻¹ aren't given, nor the slab's own, nor most that are dark because like groups move out of phase. A band's coupling is the kinetic energy that the held neighbours would have as free masses, as a share of its own. It's stated from 4%, where the band is less sure, and the band is left out from 8%, or from 30% for a ligand's own motion. Some that are given still lie among the slab's own phonons, and would mix with them.", "assignments": "Our code makes the assignments, by each bond's share of the potential energy and the bends' kinetic energies. Shares are rough for bends, and for bonds in a ring or a bridge, so a name with a share under half is unsure too. “On” lists a group's bonded neighbours, and a dash says nothing of a bond's order. Symmetric and antisymmetric compare a bridge's bonds to like atoms, and otherwise the like bonds of the atom that is named first. A skeletal bend changes the directions of the named atom's bonds to heavy atoms. Its share is scaled down above 1100 cm⁻¹, where such motion is mostly recoil. A group is called hydrogen-bonded if its H points towards a C, N, O or F within 2.2 Å, and weakly so within 2.6 Å. Those limits are 2.3 and 2.9 Å for a heavier chalcogen or halogen, and 1.8 and 2.05 Å for a hydride. A force constant is the Cartesian one between the bond's two atoms, along the bond, and not a valence one.", "intensities": "An intensity is the usual double-harmonic one, per mole of cells, for only the named directions of the field. The normal one is from the slope of the whole cell's dipole, so it includes the slab's screening, and is that for a field in the vacuum. That slope is found from the forces in fields of ±0.1 V/Å in PBEsol, and otherwise from the displacements. The in-plane one sums both directions, from PBEsol's Born charges by perturbation theory, with no dipole correction. These are rough on so few k-points, and what their sum misses zero by is taken off the slab's own heavy atoms. ", "anharmonicity": "“With anharmonicity” is an estimate for stretches of H, which takes each bond as a Morse oscillator whose exponent is from DFT's forces at ±0.06 Å, with one exponent for all of a carbon's H. It's rough for hydrogen-bonded groups."}, "known_errors": ["Against 27 measured bands of groups on oxides and nitrides, mostly as powders or films, r²SCAN+rVV10's wavenumbers (with anharmonicity for stretches of H, and otherwise harmonic) are a median 1.5% off, or 27 cm⁻¹, with 11 too high. 25 are within 6%, and the worst is 9% off. Of 24 differences of 20 cm⁻¹ or more between like bands, 19 have the right sign, and their median error is 60%. 2 more measured bands couldn't be matched with a calculated one. 1 hadn't finished, and couldn't turn the verdict. That missed our marks, which were a median of 2.5%, nine in ten within 6%, four signs in five, and differences to 50%.", "Intensities weren't checked on surfaces. In 21 measured bands of 8 small gases, r²SCAN+rVV10's are a median 18% off, and lie between 0.7 and 1.6 times the measured ones, which are themselves unsure by 10 to 20%.", "The former's intensities of over 10 km/mol changed by a median of under 1% (at most 87%).", "The former's intensities of over 10 km/mol changed by a median 3% (at most 25%).", "Wavenumbers are unscaled, and are for this one structure at rest, with its periodic images moving in phase. Overtones, Fermi resonances, line widths, temperature, other conformers and sites, and coupling to groups that are held are all left out."], "before_the_step": {"moving_atoms": "Hf₄MoH₄O₈Cl", "modes_given": "17 of 54", "bands": [{"assignment": "O–H stretch of OH on two Hf", "at": "O113", "modes": 1, "harmonic_per_cm": {"r²SCAN+rVV10": 3833, "rev-vdW-DF2": 3709, "PBEsol": 3733}, "with_anharmonicity_per_cm": 3647, "harmonic_with_D_per_cm": 2792, "bond_Å": {"r²SCAN+rVV10": 0.96, "rev-vdW-DF2": 0.97, "PBEsol": 0.97}, "force_constant_eV_per_Å2": 50.6}, {"assignment": "O–H stretch of OH on two Hf and Mo", "at": "O114", "modes": 1, "harmonic_per_cm": {"r²SCAN+rVV10": 3743, "rev-vdW-DF2": 3617, "PBEsol": 3623}, "with_anharmonicity_per_cm": 3554, "harmonic_with_D_per_cm": 2725, "bond_Å": {"r²SCAN+rVV10": 0.966, "rev-vdW-DF2": 0.976, "PBEsol": 0.977}, "force_constant_eV_per_Å2": 47.6}, {"assignment": "O–H stretch of weakly hydrogen-bonded OH on two Hf", "at": "O115", "modes": 1, "harmonic_per_cm": {"r²SCAN+rVV10": 3733, "rev-vdW-DF2": 3602, "PBEsol": 3565}, "with_anharmonicity_per_cm": 3535, "harmonic_with_D_per_cm": 2718, "bond_Å": {"r²SCAN+rVV10": 0.965, "rev-vdW-DF2": 0.975, "PBEsol": 0.979}, "force_constant_eV_per_Å2": 47.5, "hydrogen_bond": "2.48 Å from H to Cl"}, {"assignment": "O–H stretch of hydrogen-bonded OH on two Hf", "at": "O101", "modes": 1, "harmonic_per_cm": {"r²SCAN+rVV10": 3028, "rev-vdW-DF2": 2803, "PBEsol": 2602}, "with_anharmonicity_per_cm": 2708, "harmonic_with_D_per_cm": 2208, "bond_Å": {"r²SCAN+rVV10": 1.002, "rev-vdW-DF2": 1.02, "PBEsol": 1.034}, "force_constant_eV_per_Å2": 32.1, "hydrogen_bond": "1.72 Å from H to O"}, {"assignment": "bend of OH on two Hf", "at": "O101", "modes": 1, "harmonic_per_cm": {"r²SCAN+rVV10": 1219, "rev-vdW-DF2": 1213, "PBEsol": 1241}, "harmonic_with_D_per_cm": 880, "normal_intensity_km_per_mol": {"r²SCAN+rVV10": 0.1, "rev-vdW-DF2": 0.1, "PBEsol": 0.1}}, {"assignment": "Mo–O stretch of O on Mo", "at": "O121", "modes": 1, "harmonic_per_cm": {"r²SCAN+rVV10": 993, "rev-vdW-DF2": 961, "PBEsol": 977}, "harmonic_with_D_per_cm": 993, "bond_Å": {"r²SCAN+rVV10": 1.689, "rev-vdW-DF2": 1.702, "PBEsol": 1.694}, "force_constant_eV_per_Å2": 47.0}, {"assignment": "Mo–O stretch of O on Hf and Mo", "at": "O122", "modes": 1, "harmonic_per_cm": {"r²SCAN+rVV10": 876, "rev-vdW-DF2": 847, "PBEsol": 863}, "harmonic_with_D_per_cm": 875, "bond_Å": {"r²SCAN+rVV10": 1.749, "rev-vdW-DF2": 1.761, "PBEsol": 1.755}, "force_constant_eV_per_Å2": 35.1}, {"assignment": "bend of OH on two Hf and Mo", "at": "O114", "share_percent": 78, "modes": 1, "harmonic_per_cm": {"r²SCAN+rVV10": 789, "rev-vdW-DF2": 776, "PBEsol": 764}}, {"assignment": "bend of OH on two Hf", "at": "O101 O113 O115", "modes": 3, "harmonic_per_cm": {"r²SCAN+rVV10": 771, "rev-vdW-DF2": 764, "PBEsol": 774}, "range_per_cm": [760, 781], "harmonic_with_D_per_cm": 582}, {"assignment": "antisymmetric Hf–O stretch of O on two Hf and Mo", "at": "O104", "share_percent": 23, "mixed_with": "skeletal bend at Mo on Cl and five O (22%); skeletal bend at Hf on seven O (20%)", "coupling_percent": 5, "modes": 1, "harmonic_per_cm": {"r²SCAN+rVV10": 656, "rev-vdW-DF2": 641, "PBEsol": 642}, "harmonic_with_D_per_cm": 665, "bond_Å": {"r²SCAN+rVV10": 2.047, "rev-vdW-DF2": 2.05, "PBEsol": 2.047}, "force_constant_eV_per_Å2": 7.8}, {"assignment": "bend of OH on two Hf and Mo", "at": "O114", "coupling_percent": 6, "modes": 1, "harmonic_per_cm": {"r²SCAN+rVV10": 603, "rev-vdW-DF2": 583, "PBEsol": 568}}, {"assignment": "antisymmetric Hf–O stretch of OH on two Hf", "at": "O101", "share_percent": 43, "mixed_with": "antisymmetric Hf–O stretch of O on two Hf and Mo (16%)", "coupling_percent": 5, "modes": 2, "harmonic_per_cm": {"r²SCAN+rVV10": 535, "rev-vdW-DF2": 524, "PBEsol": 522}, "range_per_cm": [534, 569], "harmonic_with_D_per_cm": 519, "bond_Å": {"r²SCAN+rVV10": 2.088, "rev-vdW-DF2": 2.091, "PBEsol": 2.08}, "force_constant_eV_per_Å2": 7.1}, {"assignment": "Mo–Cl stretch of Cl on Mo", "at": "Cl123", "share_percent": 79, "coupling_percent": 11, "modes": 1, "harmonic_per_cm": {"r²SCAN+rVV10": 319, "rev-vdW-DF2": 312, "PBEsol": 318}, "harmonic_with_D_per_cm": 318, "bond_Å": {"r²SCAN+rVV10": 2.374, "rev-vdW-DF2": 2.372, "PBEsol": 2.367}, "force_constant_eV_per_Å2": 7.1}], "strongest_left_out_for_their_coupling": ["antisymmetric Hf–O stretch of OH on two Hf", "bend of OH on two Hf", "Hf–O stretch of OH on two Hf", "skeletal bend at Hf on seven O", "symmetric Hf–O stretch of OH on two Hf and Mo", "symmetric Hf–O stretch of OH on two Hf"], "agreement": "rev-vdW-DF2's wavenumbers lie a mean 2.8% below r²SCAN+rVV10's, and it agrees on the order of 17 of 17 pairs of bands 20 to 200 cm⁻¹ apart. PBEsol's wavenumbers lie a mean 3.0% below r²SCAN+rVV10's, and it agrees on the order of 17 of 17 pairs of bands 20 to 200 cm⁻¹ apart."}, "after_the_step": {"moving_atoms": "Hf₄MoH₃O₈", "modes_given": "16 of 48", "bands": [{"assignment": "O–H stretch of OH on two Hf", "at": "O113", "modes": 1, "harmonic_per_cm": {"r²SCAN+rVV10": 3843, "rev-vdW-DF2": 3720, "PBEsol": 3737}, "with_anharmonicity_per_cm": 3657, "harmonic_with_D_per_cm": 2797, "bond_Å": {"r²SCAN+rVV10": 0.959, "rev-vdW-DF2": 0.969, "PBEsol": 0.969}, "force_constant_eV_per_Å2": 50.4}, {"assignment": "O–H stretch of OH on two Hf", "at": "O115", "modes": 1, "harmonic_per_cm": {"r²SCAN+rVV10": 3808, "rev-vdW-DF2": 3684, "PBEsol": 3697}, "with_anharmonicity_per_cm": 3621, "harmonic_with_D_per_cm": 2771, "bond_Å": {"r²SCAN+rVV10": 0.961, "rev-vdW-DF2": 0.972, "PBEsol": 0.972}, "force_constant_eV_per_Å2": 49.3}, {"assignment": "O–H stretch of hydrogen-bonded OH on two Hf", "at": "O101", "modes": 1, "harmonic_per_cm": {"r²SCAN+rVV10": 3006, "rev-vdW-DF2": 2784, "PBEsol": 2551}, "with_anharmonicity_per_cm": 2679, "harmonic_with_D_per_cm": 2192, "bond_Å": {"r²SCAN+rVV10": 1.002, "rev-vdW-DF2": 1.02, "PBEsol": 1.036}, "force_constant_eV_per_Å2": 31.6, "hydrogen_bond": "1.69 Å from H to O"}, {"assignment": "bend of OH on two Hf", "at": "O101", "modes": 1, "harmonic_per_cm": {"r²SCAN+rVV10": 1238, "rev-vdW-DF2": 1228, "PBEsol": 1261}, "harmonic_with_D_per_cm": 894, "normal_intensity_km_per_mol": {"r²SCAN+rVV10": 0.1, "rev-vdW-DF2": 0.1, "PBEsol": 0.0}}, {"assignment": "Mo–O stretch of O on Mo", "at": "O121", "modes": 1, "harmonic_per_cm": {"r²SCAN+rVV10": 1021, "rev-vdW-DF2": 986, "PBEsol": 1004}, "harmonic_with_D_per_cm": 1020, "bond_Å": {"r²SCAN+rVV10": 1.681, "rev-vdW-DF2": 1.693, "PBEsol": 1.685}, "force_constant_eV_per_Å2": 50.8}, {"assignment": "Mo–O stretch of O on Hf and Mo", "at": "O122", "modes": 1, "harmonic_per_cm": {"r²SCAN+rVV10": 832, "rev-vdW-DF2": 806, "PBEsol": 812}, "harmonic_with_D_per_cm": 831, "bond_Å": {"r²SCAN+rVV10": 1.789, "rev-vdW-DF2": 1.799, "PBEsol": 1.792}, "force_constant_eV_per_Å2": 28.6}, {"assignment": "bend of OH on two Hf", "at": "O101 O113 O115", "share_percent": 76, "modes": 3, "harmonic_per_cm": {"r²SCAN+rVV10": 755, "rev-vdW-DF2": 759, "PBEsol": 814}, "range_per_cm": [749, 763], "by_field_per_cm": {"normal": 761, "in_plane": 755}, "harmonic_with_D_per_cm": 552}, {"assignment": "symmetric Mo–O stretch of O on two Hf and Mo", "at": "O104 O106 O114", "share_percent": 53, "modes": 1, "harmonic_per_cm": {"r²SCAN+rVV10": 701, "rev-vdW-DF2": 680, "PBEsol": 675}, "bond_Å": {"r²SCAN+rVV10": 1.955, "rev-vdW-DF2": 1.962, "PBEsol": 1.953}, "force_constant_eV_per_Å2": 12.2}, {"assignment": "antisymmetric Hf–O stretch of O on two Hf and Mo", "at": "O114", "share_percent": 40, "mixed_with": "antisymmetric Mo–O stretch of O on two Hf and Mo (22%)", "modes": 1, "harmonic_per_cm": {"r²SCAN+rVV10": 655, "rev-vdW-DF2": 638, "PBEsol": 637}, "harmonic_with_D_per_cm": 663, "bond_Å": {"r²SCAN+rVV10": 2.103, "rev-vdW-DF2": 2.112, "PBEsol": 2.104}, "force_constant_eV_per_Å2": 6.3}, {"assignment": "antisymmetric Mo–O stretch of O on two Hf and Mo", "at": "O104 O106", "share_percent": 38, "mixed_with": "skeletal bend at Hf on seven O (19%); skeletal bend at Mo on five O (16%)", "coupling_percent": 4, "modes": 1, "harmonic_per_cm": {"r²SCAN+rVV10": 650, "rev-vdW-DF2": 631, "PBEsol": 632}, "harmonic_with_D_per_cm": 654, "bond_Å": {"r²SCAN+rVV10": 1.938, "rev-vdW-DF2": 1.948, "PBEsol": 1.935}, "force_constant_eV_per_Å2": 14.0}, {"assignment": "antisymmetric Hf–O stretch of OH on two Hf", "at": "O101", "share_percent": 79, "coupling_percent": 6, "modes": 1, "harmonic_per_cm": {"r²SCAN+rVV10": 602, "rev-vdW-DF2": 593, "PBEsol": 595}, "harmonic_with_D_per_cm": 612, "normal_intensity_km_per_mol": {"r²SCAN+rVV10": 0.7, "rev-vdW-DF2": 0.7, "PBEsol": 0.7}, "bond_Å": {"r²SCAN+rVV10": 2.045, "rev-vdW-DF2": 2.047, "PBEsol": 2.037}, "force_constant_eV_per_Å2": 10.1}, {"assignment": "antisymmetric Hf–O stretch of O on two Hf and Mo", "at": "O114", "share_percent": 35, "mixed_with": "Hf–O stretch of O on two Hf and Mo (19%); antisymmetric Mo–O stretch of O on two Hf and Mo (18%)", "coupling_percent": 5, "modes": 1, "harmonic_per_cm": {"r²SCAN+rVV10": 562, "rev-vdW-DF2": 548, "PBEsol": 548}, "bond_Å": {"r²SCAN+rVV10": 2.066, "rev-vdW-DF2": 2.076, "PBEsol": 2.068}, "force_constant_eV_per_Å2": 7.8}, {"assignment": "antisymmetric Mo–O stretch of O on two Hf and Mo", "at": "O114", "share_percent": 48, "mixed_with": "symmetric Hf–O stretch of O on two Hf and Mo (21%)", "coupling_percent": 7, "modes": 1, "harmonic_per_cm": {"r²SCAN+rVV10": 555, "rev-vdW-DF2": 541, "PBEsol": 541}, "bond_Å": {"r²SCAN+rVV10": 1.981, "rev-vdW-DF2": 1.987, "PBEsol": 1.981}, "force_constant_eV_per_Å2": 9.7}, {"assignment": "bend of OH on two Hf", "at": "O115", "share_percent": 31, "mixed_with": "Hf–O stretch of OH on two Hf (19%)", "coupling_percent": 5, "modes": 1, "harmonic_per_cm": {"r²SCAN+rVV10": 496, "rev-vdW-DF2": 488, "PBEsol": 477}}], "strongest_left_out_for_their_coupling": ["Hf–O stretch of OH on two Hf", "symmetric Hf–O stretch of OH on two Hf", "Hf–O stretch of O on two Hf and Mo", "antisymmetric Hf–O stretch of OH on two Hf", "skeletal bend at Mo on five O"], "agreement": "rev-vdW-DF2's wavenumbers lie a mean 2.7% below r²SCAN+rVV10's, and it agrees on the order of 30 of 30 pairs of bands 20 to 200 cm⁻¹ apart. PBEsol's wavenumbers lie a mean 2.5% below r²SCAN+rVV10's, and it agrees on the order of 29 of 30 pairs of bands 20 to 200 cm⁻¹ apart."}, "difference_spectrum": {"about": "r²SCAN+rVV10's harmonic spectrum of the moving groups alone, after the step less before, for a field along the normal, with Gaussian lines 20 cm⁻¹ wide at half height. These are its largest peaks above 1090 cm⁻¹ that come from the bands given, each as the km/mol of one line of the same height. A band that only shifts makes a loss beside a gain, though one of the two can be too low or too weak to be listed. Gases aren't included. Nor are any groups that were held, whose intensities can change by as much or more, as an adsorbate screens or turns them.", "peaks": [{"per_cm": 3850, "mostly": "O–H stretch of OH on two Hf"}, {"per_cm": 3831, "mostly": "O–H stretch of OH on two Hf"}, {"per_cm": 3807, "mostly": "O–H stretch of OH on two Hf"}, {"per_cm": 3734, "mostly": "O–H stretch of weakly hydrogen-bonded OH on two Hf"}, {"per_cm": 3029, "mostly": "O–H stretch of hydrogen-bonded OH on two Hf"}, {"per_cm": 3006, "mostly": "O–H stretch of hydrogen-bonded OH on two Hf"}], "held_groups": "By PBEsol's forces in fields of ±0.1 V/Å, and with each bond as a local mode, the held bonds' stretches' summed normal intensity goes from 20 to 23 km/mol for 3 O–H."}, "run_times": ["r²SCAN+rVV10 relaxation in VASP, after a rough warm-up in PBEsol, 2 runs (121 to 123 atoms): 1,793 to 1,882 s each on 32 vCPUs (AMD EPYC).", "r²SCAN+rVV10 force constants and dipole derivatives by finite differences in VASP, after a rough warm-up in PBEsol, 16 runs (121 to 123 atoms): 1,808 to 13,892 s each on 32 vCPUs (AMD EPYC, Intel Xeon).", "rev-vdW-DF2 relaxation in VASP, after a rough warm-up in PBEsol, 2 runs (121 to 123 atoms): 2,159 to 2,593 s each on 16 vCPUs (AMD EPYC).", "rev-vdW-DF2 force constants and dipole derivatives by finite differences in VASP, after a rough warm-up in PBEsol, 14 runs (121 to 123 atoms): 1,479 to 11,104 s each on 16 vCPUs (AMD EPYC, Intel Xeon).", "PBEsol relaxation in VASP, after a rough warm-up in PBEsol, 2 runs (121 to 123 atoms): 1,367 to 3,682 s each on 16 vCPUs (AMD EPYC, Intel Xeon).", "PBEsol force constants and dipole derivatives by finite differences in VASP, after a rough warm-up in PBEsol, 14 runs (121 to 123 atoms): 944 to 8,279 s each on 16 vCPUs (AMD EPYC, Intel Xeon).", "PBEsol Born charges by perturbation theory in VASP, after a rough warm-up in PBEsol, 2 runs (121 to 123 atoms): 6,768 to 7,170 s each on 16 vCPUs (Intel Xeon).", "PBEsol forces in two fields along the normal in VASP, after a rough warm-up in PBEsol, 2 runs (121 to 123 atoms): 606 to 748 s each on 16 vCPUs (AMD EPYC, Intel Xeon)."]}